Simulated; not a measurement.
{"material": "amorphous Hf₀.₇Y₀.₃O₁.₃₅N₀.₃₄ on GaN", "family": "amorphous insulators on GaN and silicon carbide", "design": {"channel": "GaN", "host": "Hf", "guest": "Y", "share": 0.3, "nitrogen": 0.2}, "what": "one periodic stack of amorphous Hf₀.₇Y₀.₃O₁.₃₅N₀.₃₄ and GaN(0001), with two interfaces", "formula": "Ga120Hf28Y12H18N136O59", "method": "Quenched from the melt with the learned potential PET-MAD, and partly relaxed in r²SCAN with the channel's inner planes held. The barriers use this stack's line-up, HSE06 edges for the channel, and dielectric-dependent PBE0 edges for the vibrating glass. The channel is two mirrored halves, whose backs are capped with hydrogen and face each other across a gap.", "check_against_measurements": {"summary": "Barriers for holes were compared with 18 photoemission values from three groups, mostly of simple oxides on GaN. A change of insulator within one group's values was 0.63 eV off, against 1.03 eV for predicting no change, but among the metal oxides alone it was hardly better than predicting no change. Barriers for electrons failed the same check (1.6 eV off, no better than no change), and oxynitrides, the interface's own dipole and the other properties are unchecked.", "properties": {"barrier for holes": {"bar": "missed, with an error in a change of 0.63 eV, where 0.5 was allowed and predicting no change gives 1.03", "least_change_taken_as_resolved": "0.65 eV"}}, "failed": {"barrier for electrons": "an error in a change of 1.63 eV, against a bar of 0.50 and 1.60 for predicting no change"}}, "known_limit": "Against 12 measured cases on GaN and SiC, ten of this method's conduction edges were within about 0.8 eV, as often high as low. MgO's was about 3 eV too low, and that of an oxide of Al and Ti 1.5 eV too high. So a change in the barrier for electrons between insulators was no better than predicting none.", "caveats": ["By our own rule, a cell is partly crystallised if its cations' strongest Bragg peak is over half a perfect crystal's. Glassy ones have 0.15 to 0.4 of it, and some lie between.", "The hybrid's gaps of these glasses can miss those of real films by about 2 eV either way. Silica's is 9.9 eV against a measured 8.9 (Afanas'ev and Stesmans, 2000), and MgO's barriers on GaN are 2.3 eV for holes and 0.1 for electrons, against a measured 1.2 and 2.8 (Supardan and colleagues, 2019)."], "against_photoemission": "This very pair wasn't compared. In the check's HfO₂ on GaN, the barrier for holes is 0.31 eV above the median of 2 series of measurements (whose values span 1.3 eV). Nitrogen moves the valence edge, and this design may miss by another amount.", "quench_ps": 13.8, "partly_crystallised": false, "strongest_bragg_peak_of_the_cations": 0.38, "barriers_ev": {"electrons": 1.65, "holes": -0.161}, "r2scan_gap_at_one_k_point_ev": 1.733, "largest_force_left_ev_angstrom": 0.12, "structure_from_learned_potential": {"lattice_angstrom": [[9.567, 5.524, 0.0], [-9.567, 5.524, 0.0], [0.0, 0.0, 47.295]], "sites_fractional": [["Ga", 0.992, 0.4946, 0.5946], ["Ga", 0.1559, 0.8299, 0.5954], ["Ga", 0.9934, 0.998, 0.5847], ["Ga", 0.1622, 0.3348, 0.5936], ["Ga", 0.3295, 0.6619, 0.5923], ["Ga", 0.3285, 0.1633, 0.5951], ["Ga", 0.4964, 0.4954, 0.5955], ["Ga", 0.6587, 0.8289, 0.5935], ["Ga", 0.491, 0.9952, 0.5951], ["Ga", 0.6612, 0.3281, 0.594], ["Ga", 0.8218, 0.6586, 0.5902], ["Ga", 0.8295, 0.1667, 0.5921], ["N", 0.1594, 0.6642, 0.581], ["N", 0.3236, 0.9956, 0.5806], ["N", 0.1625, 0.1662, 0.5802], ["N", 0.3304, 0.4959, 0.5797], ["N", 0.4951, 0.8307, 0.5795], ["N", 0.4937, 0.3286, 0.58], ["N", 0.6574, 0.664, 0.5789], ["N", 0.8258, 0.9968, 0.5792], ["N", 0.6598, 0.1602, 0.58], ["N", 0.8279, 0.4938, 0.5792], ["N", 0.9931, 0.8297, 0.579], ["N", 0.9959, 0.3321, 0.5792], ["Ga", 0.1654, 0.6662, 0.5391], ["Ga", 0.3324, 0.9996, 0.5392], ["Ga", 0.1693, 0.1693, 0.5378], ["Ga", 0.3341, 0.4999, 0.5386], ["Ga", 0.4992, 0.8334, 0.5385], ["Ga", 0.4996, 0.3333, 0.539], ["Ga", 0.6642, 0.666, 0.5381], ["Ga", 0.8299, 0.9994, 0.5371], ["Ga", 0.6648, 0.1658, 0.5387], ["Ga", 0.8326, 0.4978, 0.5382], ["Ga", 0.0002, 0.8311, 0.5372], ["Ga", 0.9999, 0.3339, 0.5383], ["N", 0.0, 0.5, 0.5248], ["N", 0.1667, 0.8333, 0.5248], ["N", 0.0, 0.0, 0.5248], ["N", 0.1667, 0.3333, 0.5248], ["N", 0.3333, 0.6667, 0.5248], ["N", 0.3333, 0.1667, 0.5248], ["N", 0.5, 0.5, 0.5248], ["N", 0.6667, 0.8333, 0.5248], ["N", 0.5, 0.0, 0.5248], ["N", 0.6667, 0.3333, 0.5248], ["N", 0.8333, 0.6667, 0.5248], ["N", 0.8333, 0.1667, 0.5248], ["Ga", 0.0, 0.5, 0.4834], ["Ga", 0.1667, 0.8333, 0.4834], ["Ga", 0.0, 0.0, 0.4834], ["Ga", 0.1667, 0.3333, 0.4834], ["Ga", 0.3333, 0.6667, 0.4834], ["Ga", 0.3333, 0.1667, 0.4834], ["Ga", 0.5, 0.5, 0.4834], ["Ga", 0.6667, 0.8333, 0.4834], ["Ga", 0.5, 0.0, 0.4834], ["Ga", 0.6667, 0.3333, 0.4834], ["Ga", 0.8333, 0.6667, 0.4834], ["Ga", 0.8333, 0.1667, 0.4834], ["N", 0.1667, 0.6667, 0.4699], ["N", 0.3333, 1.0, 0.4699], ["N", 0.1667, 0.1667, 0.4699], ["N", 0.3333, 0.5, 0.4699], ["N", 0.5, 0.8333, 0.4699], ["N", 0.5, 0.3333, 0.4699], ["N", 0.6667, 0.6667, 0.4699], ["N", 0.8333, 1.0, 0.4699], ["N", 0.6667, 0.1667, 0.4699], ["N", 0.8333, 0.5, 0.4699], ["N", 0.0, 0.8333, 0.4699], ["N", 1.0, 0.3333, 0.4699], ["Ga", 0.1667, 0.6667, 0.4285], ["Ga", 0.3333, 1.0, 0.4285], ["Ga", 0.1667, 0.1667, 0.4285], ["Ga", 0.3333, 0.5, 0.4285], ["Ga", 0.5, 0.8333, 0.4285], ["Ga", 0.5, 0.3333, 0.4285], ["Ga", 0.6667, 0.6667, 0.4285], ["Ga", 0.8333, 1.0, 0.4285], ["Ga", 0.6667, 0.1667, 0.4285], ["Ga", 0.8333, 0.5, 0.4285], ["Ga", 0.0, 0.8333, 0.4285], ["Ga", 1.0, 0.3333, 0.4285], ["N", 0.0, 0.5, 0.415], ["N", 0.1667, 0.8333, 0.415], ["N", 0.0, 0.0, 0.415], ["N", 0.1667, 0.3333, 0.415], ["N", 0.3333, 0.6667, 0.415], ["N", 0.3333, 0.1667, 0.415], ["N", 0.5, 0.5, 0.415], ["N", 0.6667, 0.8333, 0.415], ["N", 0.5, 0.0, 0.415], ["N", 0.6667, 0.3333, 0.415], ["N", 0.8333, 0.6667, 0.415], ["N", 0.8333, 0.1667, 0.415], ["Ga", 0.0, 0.5, 0.3736], ["Ga", 0.1667, 0.8333, 0.3736], ["Ga", 0.0, 0.0, 0.3736], ["Ga", 0.1667, 0.3333, 0.3736], ["Ga", 0.3333, 0.6667, 0.3736], ["Ga", 0.3333, 0.1667, 0.3736], ["Ga", 0.5, 0.5, 0.3736], ["Ga", 0.6667, 0.8333, 0.3736], ["Ga", 0.5, 0.0, 0.3736], ["Ga", 0.6667, 0.3333, 0.3736], ["Ga", 0.8333, 0.6667, 0.3736], ["Ga", 0.8333, 0.1667, 0.3736], ["N", 0.1667, 0.6667, 0.3601], ["N", 0.3333, 1.0, 0.3601], ["N", 0.1667, 0.1667, 0.3601], ["N", 0.3333, 0.5, 0.3601], ["N", 0.5, 0.8333, 0.3601], ["N", 0.5, 0.3333, 0.3601], ["N", 0.6667, 0.6667, 0.3601], ["N", 0.8333, 1.0, 0.3601], ["N", 0.6667, 0.1667, 0.3601], ["N", 0.8333, 0.5, 0.3601], ["N", 0.0, 0.8333, 0.3601], ["N", 1.0, 0.3333, 0.3601], ["H", 0.3333, 1.0, 0.3385], ["H", 0.1667, 0.1667, 0.3385], ["H", 0.3333, 0.5, 0.3385], ["H", 0.5, 0.8333, 0.3385], ["H", 0.6667, 0.6667, 0.3385], ["H", 0.6667, 0.1667, 0.3385], ["H", 0.8333, 0.5, 0.3385], ["H", 0.0, 0.8333, 0.3385], ["H", 1.0, 0.3333, 0.3385], ["Ga", 0.0036, 0.5065, 0.9998], ["Ga", 0.1736, 0.8476, 0.9992], ["Ga", 0.0016, 0.0033, 0.9997], ["Ga", 0.168, 0.336, 0.9988], ["Ga", 0.3329, 0.6733, 0.0017], ["Ga", 0.3387, 0.1787, 0.9985], ["Ga", 0.5018, 0.5051, 0.0085], ["Ga", 0.6697, 0.8401, 0.9999], ["Ga", 0.5007, 0.0042, 0.0017], ["Ga", 0.6718, 0.3363, 0.9999], ["Ga", 0.8307, 0.6672, 0.9991], ["Ga", 0.833, 0.17, 0.9997], ["N", 0.1665, 0.6745, 0.0132], ["N", 0.3369, 0.0112, 0.0139], ["N", 0.1701, 0.1724, 0.0131], ["N", 0.3323, 0.5031, 0.0133], ["N", 0.5014, 0.8364, 0.0144], ["N", 0.5075, 0.3406, 0.0143], ["N", 0.6685, 0.6732, 0.0141], ["N", 0.8347, 0.0049, 0.0135], ["N", 0.6688, 0.1702, 0.0138], ["N", 0.8366, 0.5035, 0.0135], ["N", 0.999, 0.8349, 0.0127], ["N", 0.0027, 0.3387, 0.0128], ["Ga", 0.1657, 0.6679, 0.0548], ["Ga", 0.3334, 0.0012, 0.0549], ["Ga", 0.1674, 0.1672, 0.0544], ["Ga", 0.3308, 0.4998, 0.0559], ["Ga", 0.5008, 0.834, 0.0553], ["Ga", 0.5008, 0.3316, 0.0559], ["Ga", 0.6695, 0.6698, 0.0559], ["Ga", 0.834, 0.0011, 0.0547], ["Ga", 0.6674, 0.1671, 0.0551], ["Ga", 0.834, 0.5005, 0.0547], ["Ga", 0.0003, 0.8338, 0.0543], ["Ga", 0.0001, 0.3339, 0.0545], ["N", 0.0, 0.5, 0.0684], ["N", 0.1667, 0.8333, 0.0684], ["N", 0.0, 0.0, 0.0684], ["N", 0.1667, 0.3333, 0.0684], ["N", 0.3333, 0.6667, 0.0684], ["N", 0.3333, 0.1667, 0.0684], ["N", 0.5, 0.5, 0.0684], ["N", 0.6667, 0.8333, 0.0684], ["N", 0.5, 0.0, 0.0684], ["N", 0.6667, 0.3333, 0.0684], ["N", 0.8333, 0.6667, 0.0684], ["N", 0.8333, 0.1667, 0.0684], ["Ga", 0.0, 0.5, 0.1098], ["Ga", 0.1667, 0.8333, 0.1098], ["Ga", 0.0, 0.0, 0.1098], ["Ga", 0.1667, 0.3333, 0.1098], ["Ga", 0.3333, 0.6667, 0.1098], ["Ga", 0.3333, 0.1667, 0.1098], ["Ga", 0.5, 0.5, 0.1098], ["Ga", 0.6667, 0.8333, 0.1098], ["Ga", 0.5, 0.0, 0.1098], ["Ga", 0.6667, 0.3333, 0.1098], ["Ga", 0.8333, 0.6667, 0.1098], ["Ga", 0.8333, 0.1667, 0.1098], ["N", 0.1667, 0.6667, 0.1234], ["N", 0.3333, 1.0, 0.1234], ["N", 0.1667, 0.1667, 0.1234], ["N", 0.3333, 0.5, 0.1234], ["N", 0.5, 0.8333, 0.1234], ["N", 0.5, 0.3333, 0.1234], ["N", 0.6667, 0.6667, 0.1234], ["N", 0.8333, 1.0, 0.1234], ["N", 0.6667, 0.1667, 0.1234], ["N", 0.8333, 0.5, 0.1234], ["N", 0.0, 0.8333, 0.1234], ["N", 1.0, 0.3333, 0.1234], ["Ga", 0.1667, 0.6667, 0.1647], ["Ga", 0.3333, 1.0, 0.1647], ["Ga", 0.1667, 0.1667, 0.1647], ["Ga", 0.3333, 0.5, 0.1647], ["Ga", 0.5, 0.8333, 0.1647], ["Ga", 0.5, 0.3333, 0.1647], ["Ga", 0.6667, 0.6667, 0.1647], ["Ga", 0.8333, 1.0, 0.1647], ["Ga", 0.6667, 0.1667, 0.1647], ["Ga", 0.8333, 0.5, 0.1647], ["Ga", 0.0, 0.8333, 0.1647], ["Ga", 1.0, 0.3333, 0.1647], ["N", 0.0, 0.5, 0.1783], ["N", 0.1667, 0.8333, 0.1783], ["N", 0.0, 0.0, 0.1783], ["N", 0.1667, 0.3333, 0.1783], ["N", 0.3333, 0.6667, 0.1783], ["N", 0.3333, 0.1667, 0.1783], ["N", 0.5, 0.5, 0.1783], ["N", 0.6667, 0.8333, 0.1783], ["N", 0.5, 0.0, 0.1783], ["N", 0.6667, 0.3333, 0.1783], ["N", 0.8333, 0.6667, 0.1783], ["N", 0.8333, 0.1667, 0.1783], ["Ga", 0.0, 0.5, 0.2197], ["Ga", 0.1667, 0.8333, 0.2197], ["Ga", 0.0, 0.0, 0.2197], ["Ga", 0.1667, 0.3333, 0.2197], ["Ga", 0.3333, 0.6667, 0.2197], ["Ga", 0.3333, 0.1667, 0.2197], ["Ga", 0.5, 0.5, 0.2197], ["Ga", 0.6667, 0.8333, 0.2197], ["Ga", 0.5, 0.0, 0.2197], ["Ga", 0.6667, 0.3333, 0.2197], ["Ga", 0.8333, 0.6667, 0.2197], ["Ga", 0.8333, 0.1667, 0.2197], ["N", 0.1667, 0.6667, 0.2332], ["N", 0.3333, 1.0, 0.2332], ["N", 0.1667, 0.1667, 0.2332], ["N", 0.3333, 0.5, 0.2332], ["N", 0.5, 0.8333, 0.2332], ["N", 0.5, 0.3333, 0.2332], ["N", 0.6667, 0.6667, 0.2332], ["N", 0.8333, 1.0, 0.2332], ["N", 0.6667, 0.1667, 0.2332], ["N", 0.8333, 0.5, 0.2332], ["N", 0.0, 0.8333, 0.2332], ["N", 1.0, 0.3333, 0.2332], ["H", 0.3333, 1.0, 0.2548], ["H", 0.1667, 0.1667, 0.2548], ["H", 0.3333, 0.5, 0.2548], ["H", 0.5, 0.8333, 0.2548], ["H", 0.6667, 0.6667, 0.2548], ["H", 0.6667, 0.1667, 0.2548], ["H", 0.8333, 0.5, 0.2548], ["H", 0.0, 0.8333, 0.2548], ["H", 1.0, 0.3333, 0.2548], ["O", 0.6846, 0.5022, 0.6769], ["O", 0.4527, 0.0441, 0.7416], ["Hf", 0.3008, 0.8043, 0.6494], ["O", 0.2479, 0.4332, 0.8854], ["Y", 0.6264, 0.4602, 0.9345], ["O", 0.3101, 0.638, 0.7371], ["N", 0.1279, 0.8202, 0.6366], ["Hf", 0.635, 0.1724, 0.718], ["O", 0.6568, 0.3584, 0.7316], ["O", 0.8509, 0.5701, 0.8463], ["Y", 0.0108, 0.7151, 0.9385], ["O", 0.8445, 0.1616, 0.6312], ["O", 0.4463, 0.6057, 0.7968], ["O", 0.8213, 0.2366, 0.6903], ["Hf", 0.5843, 0.1245, 0.8152], ["O", 0.9818, 0.6373, 0.7059], ["O", 0.245, 0.3012, 0.7971], ["N", 0.1693, 0.0049, 0.6927], ["O", 0.0339, 0.1159, 0.9018], ["Hf", 0.3184, 0.9635, 0.7092], ["Hf", 0.5721, 0.493, 0.7119], ["O", 0.045, 0.4128, 0.7377], ["N", 0.4197, 0.7292, 0.8572], ["N", 0.8275, 0.514, 0.9119], ["Hf", 0.949, 0.2021, 0.7232], ["O", 0.6019, 0.8103, 0.7494], ["Hf", 0.8266, 0.6499, 0.8817], ["O", 0.9996, 0.0256, 0.9618], ["O", 0.3219, 0.6531, 0.6317], ["Hf", 0.9868, 0.3131, 0.657], ["O", 0.1898, 0.7069, 0.9057], ["Y", 0.9491, 0.8276, 0.7198], ["O", 0.982, 0.3513, 0.8445], ["N", 0.6717, 0.5253, 0.7936], ["Hf", 0.8538, 0.4087, 0.8281], ["O", 0.0094, 0.5159, 0.9585], ["Hf", 0.4443, 0.5848, 0.8785], ["O", 0.9333, 0.8328, 0.8531], ["O", 0.4889, 0.1489, 0.6876], ["Hf", 0.7584, 0.9868, 0.7714], ["N", 0.5035, 0.4938, 0.6353], ["O", 0.7635, 0.1426, 0.745], ["N", 0.7402, 0.2947, 0.7939], ["Hf", 0.4429, 0.772, 0.8145], ["O", 0.963, 0.8184, 0.9055], ["Hf", 0.2093, 0.2022, 0.7035], ["O", 0.438, 0.3453, 0.8542], ["O", 0.8986, 0.0028, 0.7353], ["Y", 0.4584, 0.3632, 0.8093], ["O", 0.0959, 0.9489, 0.7979], ["Y", 0.2, 0.5307, 0.9276], ["Y", 0.6624, 0.0185, 0.6564], ["Hf", 0.0028, 0.1774, 0.9408], ["O", 0.7444, 0.6437, 0.7376], ["O", 0.1518, 0.2462, 0.7395], ["O", 0.6422, 0.3062, 0.6322], ["Y", 0.3316, 0.4941, 0.6605], ["O", 0.1613, 0.345, 0.959], ["O", 0.8061, 0.649, 0.6281], ["Hf", 0.0714, 0.953, 0.6559], ["O", 0.1872, 0.8808, 0.9606], ["O", 0.3798, 0.2249, 0.9613], ["Hf", 0.1325, 0.5946, 0.7143], ["O", 0.3121, 0.1652, 0.6344], ["O", 0.4342, 0.653, 0.9158], ["O", 0.7846, 0.8238, 0.7889], ["N", 0.3091, 0.7881, 0.6926], ["N", 0.8919, 0.8127, 0.6732], ["Hf", 0.4967, 0.829, 0.9428], ["Hf", 0.4677, 0.1958, 0.8706], ["O", 0.9426, 0.5693, 0.7933], ["Y", 0.9025, 0.7353, 0.8111], ["O", 0.6711, 0.8379, 0.6334], ["O", 0.0839, 0.1361, 0.8494], ["O", 0.6299, 0.5957, 0.8901], ["O", 0.283, 0.7797, 0.8009], ["O", 0.4551, 0.0156, 0.8501], ["Hf", 0.0587, 0.2865, 0.8749], ["O", 0.6559, 0.8382, 0.9613], ["Hf", 0.0746, 0.9837, 0.8794], ["O", 0.9668, 0.4676, 0.6337], ["Hf", 0.678, 0.6806, 0.6549], ["N", 0.0496, 0.1988, 0.6837], ["O", 0.492, 0.9899, 0.963], ["Hf", 0.4876, 0.7737, 0.7144], ["N", 0.6036, 0.9604, 0.8012], ["Y", 0.3719, 0.0618, 0.9363], ["O", 0.5285, 0.2568, 0.9091], ["O", 0.1515, 0.3445, 0.6323], ["Hf", 0.7707, 0.4528, 0.7691], ["Hf", 0.8535, 0.3681, 0.935], ["O", 0.8053, 0.6402, 0.961], ["O", 0.6655, 0.2694, 0.8487], ["Hf", 0.0851, 0.1198, 0.8075], ["Y", 0.2798, 0.9444, 0.779], ["O", 0.3284, 0.679, 0.9627], ["O", 0.1294, 0.4946, 0.6799], ["N", 0.2714, 0.0165, 0.8862], ["N", 0.3924, 0.3542, 0.6892], ["Y", 0.2514, 0.4474, 0.7622], ["O", 0.4266, 0.1504, 0.8013], ["N", 0.9852, 0.3284, 0.911], ["O", 0.4782, 0.9387, 0.9094], ["N", 0.5424, 0.6567, 0.6901], ["Hf", 0.6213, 0.6519, 0.7705], ["Hf", 0.3431, 0.8522, 0.8797], ["O", 0.9306, 0.1271, 0.7919], ["O", 0.5969, 0.9718, 0.7004], ["O", 0.8461, 0.1926, 0.96], ["O", 0.1666, 0.8649, 0.7394], ["Y", 0.9094, 0.5965, 0.6609], ["Hf", 0.4925, 0.3033, 0.6549], ["O", 0.6898, 0.3377, 0.9608], ["O", 0.4594, 0.4815, 0.7481], ["N", 0.4709, 0.966, 0.6342]]}, "structure_after_r2scan": {"lattice_angstrom": [[9.567, 5.524, 0.0], [-9.567, 5.524, 0.0], [0.0, 0.0, 47.295]], "sites_fractional": [["Ga", 0.9938, 0.4932, 0.5943], ["Ga", 0.1602, 0.8283, 0.5958], ["Ga", 0.9941, 0.9959, 0.5848], ["Ga", 0.1641, 0.3341, 0.5939], ["Ga", 0.3335, 0.6587, 0.592], ["Ga", 0.3296, 0.1613, 0.5957], ["Ga", 0.4986, 0.4947, 0.5958], ["Ga", 0.6608, 0.8275, 0.5933], ["Ga", 0.4907, 0.9893, 0.5944], ["Ga", 0.6628, 0.3232, 0.5943], ["Ga", 0.8235, 0.6562, 0.591], ["Ga", 0.8326, 0.1649, 0.5937], ["N", 0.163, 0.6627, 0.581], ["N", 0.3249, 0.9948, 0.5804], ["N", 0.1639, 0.1646, 0.5806], ["N", 0.3323, 0.4926, 0.5793], ["N", 0.4967, 0.8273, 0.5788], ["N", 0.4962, 0.326, 0.5807], ["N", 0.6602, 0.6618, 0.5788], ["N", 0.8281, 0.997, 0.5792], ["N", 0.6623, 0.157, 0.5802], ["N", 0.828, 0.4906, 0.5793], ["N", 0.9953, 0.8278, 0.5796], ["N", 0.9973, 0.3299, 0.5794], ["Ga", 0.1661, 0.6661, 0.5392], ["Ga", 0.3325, 0.9997, 0.5393], ["Ga", 0.1695, 0.1694, 0.5381], ["Ga", 0.3343, 0.4994, 0.5386], ["Ga", 0.4996, 0.833, 0.5383], ["Ga", 0.5, 0.3329, 0.5395], ["Ga", 0.6645, 0.6656, 0.5384], ["Ga", 0.83, 0.9999, 0.5375], ["Ga", 0.6656, 0.1653, 0.5391], ["Ga", 0.8324, 0.4973, 0.5385], ["Ga", 0.0002, 0.8306, 0.5376], ["Ga", 0.9998, 0.3334, 0.5386], ["N", 0.0, 0.5, 0.5248], ["N", 0.1667, 0.8333, 0.5248], ["N", 0.0, 0.0, 0.5248], ["N", 0.1667, 0.3333, 0.5248], ["N", 0.3333, 0.6667, 0.5248], ["N", 0.3333, 0.1667, 0.5248], ["N", 0.5, 0.5, 0.5248], ["N", 0.6667, 0.8333, 0.5248], ["N", 0.5, 0.0, 0.5248], ["N", 0.6667, 0.3333, 0.5248], ["N", 0.8333, 0.6667, 0.5248], ["N", 0.8333, 0.1667, 0.5248], ["Ga", 0.0, 0.5, 0.4834], ["Ga", 0.1667, 0.8333, 0.4834], ["Ga", 0.0, 0.0, 0.4834], ["Ga", 0.1667, 0.3333, 0.4834], ["Ga", 0.3333, 0.6667, 0.4834], ["Ga", 0.3333, 0.1667, 0.4834], ["Ga", 0.5, 0.5, 0.4834], ["Ga", 0.6667, 0.8333, 0.4834], ["Ga", 0.5, 0.0, 0.4834], ["Ga", 0.6667, 0.3333, 0.4834], ["Ga", 0.8333, 0.6667, 0.4834], ["Ga", 0.8333, 0.1667, 0.4834], ["N", 0.1667, 0.6667, 0.4699], ["N", 0.3333, 1.0, 0.4699], ["N", 0.1667, 0.1667, 0.4699], ["N", 0.3333, 0.5, 0.4699], ["N", 0.5, 0.8333, 0.4699], ["N", 0.5, 0.3333, 0.4699], ["N", 0.6667, 0.6667, 0.4699], ["N", 0.8333, 1.0, 0.4699], ["N", 0.6667, 0.1667, 0.4699], ["N", 0.8333, 0.5, 0.4699], ["N", 0.0, 0.8333, 0.4699], ["N", 1.0, 0.3333, 0.4699], ["Ga", 0.1667, 0.6667, 0.4285], ["Ga", 0.3333, 1.0, 0.4285], ["Ga", 0.1667, 0.1667, 0.4285], ["Ga", 0.3333, 0.5, 0.4285], ["Ga", 0.5, 0.8333, 0.4285], ["Ga", 0.5, 0.3333, 0.4285], ["Ga", 0.6667, 0.6667, 0.4285], ["Ga", 0.8333, 1.0, 0.4285], ["Ga", 0.6667, 0.1667, 0.4285], ["Ga", 0.8333, 0.5, 0.4285], ["Ga", 0.0, 0.8333, 0.4285], ["Ga", 1.0, 0.3333, 0.4285], ["N", 0.0, 0.5, 0.415], ["N", 0.1667, 0.8333, 0.415], ["N", 0.0, 0.0, 0.415], ["N", 0.1667, 0.3333, 0.415], ["N", 0.3333, 0.6667, 0.415], ["N", 0.3333, 0.1667, 0.415], ["N", 0.5, 0.5, 0.415], ["N", 0.6667, 0.8333, 0.415], ["N", 0.5, 0.0, 0.415], ["N", 0.6667, 0.3333, 0.415], ["N", 0.8333, 0.6667, 0.415], ["N", 0.8333, 0.1667, 0.415], ["Ga", 0.0, 0.5, 0.3736], ["Ga", 0.1667, 0.8333, 0.3736], ["Ga", 0.0, 0.0, 0.3736], ["Ga", 0.1667, 0.3333, 0.3736], ["Ga", 0.3333, 0.6667, 0.3736], ["Ga", 0.3333, 0.1667, 0.3736], ["Ga", 0.5, 0.5, 0.3736], ["Ga", 0.6667, 0.8333, 0.3736], ["Ga", 0.5, 0.0, 0.3736], ["Ga", 0.6667, 0.3333, 0.3736], ["Ga", 0.8333, 0.6667, 0.3736], ["Ga", 0.8333, 0.1667, 0.3736], ["N", 0.1667, 0.6667, 0.3601], ["N", 0.3333, 1.0, 0.3601], ["N", 0.1667, 0.1667, 0.3601], ["N", 0.3333, 0.5, 0.3601], ["N", 0.5, 0.8333, 0.3601], ["N", 0.5, 0.3333, 0.3601], ["N", 0.6667, 0.6667, 0.3601], ["N", 0.8333, 1.0, 0.3601], ["N", 0.6667, 0.1667, 0.3601], ["N", 0.8333, 0.5, 0.3601], ["N", 0.0, 0.8333, 0.3601], ["N", 1.0, 0.3333, 0.3601], ["H", 0.3333, 1.0, 0.3385], ["H", 0.1667, 0.1667, 0.3385], ["H", 0.3333, 0.5, 0.3385], ["H", 0.5, 0.8333, 0.3385], ["H", 0.6667, 0.6667, 0.3385], ["H", 0.6667, 0.1667, 0.3385], ["H", 0.8333, 0.5, 0.3385], ["H", 0.0, 0.8333, 0.3385], ["H", 1.0, 0.3333, 0.3385], ["Ga", 0.0062, 0.5064, 0.9992], ["Ga", 0.1769, 0.8488, 0.9991], ["Ga", 0.0038, 0.0042, 0.9996], ["Ga", 0.1707, 0.3363, 0.9987], ["Ga", 0.3358, 0.6739, 0.0013], ["Ga", 0.3407, 0.1776, 0.9984], ["Ga", 0.5037, 0.5049, 0.008], ["Ga", 0.6721, 0.8406, 0.9999], ["Ga", 0.503, 0.0039, 0.0013], ["Ga", 0.6749, 0.3376, 0.999], ["Ga", 0.835, 0.6685, 0.9987], ["Ga", 0.8361, 0.1707, 0.9989], ["N", 0.169, 0.6747, 0.0131], ["N", 0.3402, 0.0114, 0.0142], ["N", 0.1729, 0.1731, 0.0132], ["N", 0.3346, 0.5036, 0.0135], ["N", 0.5037, 0.8367, 0.0146], ["N", 0.5102, 0.3409, 0.0141], ["N", 0.6713, 0.6731, 0.0138], ["N", 0.837, 0.006, 0.0136], ["N", 0.6715, 0.1711, 0.0133], ["N", 0.8395, 0.5041, 0.0133], ["N", 0.0022, 0.8363, 0.0127], ["N", 0.0052, 0.3391, 0.0127], ["Ga", 0.1659, 0.6679, 0.0545], ["Ga", 0.3338, 0.0012, 0.0548], ["Ga", 0.1676, 0.1673, 0.0543], ["Ga", 0.331, 0.4998, 0.0556], ["Ga", 0.5009, 0.8341, 0.0552], ["Ga", 0.5012, 0.3316, 0.0555], ["Ga", 0.6698, 0.6699, 0.0556], ["Ga", 0.8342, 0.0015, 0.0545], ["Ga", 0.6677, 0.1672, 0.0546], ["Ga", 0.8343, 0.5005, 0.0543], ["Ga", 0.0006, 0.8339, 0.0541], ["Ga", 0.0003, 0.334, 0.0542], ["N", 0.0, 0.5, 0.0684], ["N", 0.1667, 0.8333, 0.0684], ["N", 0.0, 0.0, 0.0684], ["N", 0.1667, 0.3333, 0.0684], ["N", 0.3333, 0.6667, 0.0684], ["N", 0.3333, 0.1667, 0.0684], ["N", 0.5, 0.5, 0.0684], ["N", 0.6667, 0.8333, 0.0684], ["N", 0.5, 0.0, 0.0684], ["N", 0.6667, 0.3333, 0.0684], ["N", 0.8333, 0.6667, 0.0684], ["N", 0.8333, 0.1667, 0.0684], ["Ga", 0.0, 0.5, 0.1098], ["Ga", 0.1667, 0.8333, 0.1098], ["Ga", 0.0, 0.0, 0.1098], ["Ga", 0.1667, 0.3333, 0.1098], ["Ga", 0.3333, 0.6667, 0.1098], ["Ga", 0.3333, 0.1667, 0.1098], ["Ga", 0.5, 0.5, 0.1098], ["Ga", 0.6667, 0.8333, 0.1098], ["Ga", 0.5, 0.0, 0.1098], ["Ga", 0.6667, 0.3333, 0.1098], ["Ga", 0.8333, 0.6667, 0.1098], ["Ga", 0.8333, 0.1667, 0.1098], ["N", 0.1667, 0.6667, 0.1234], ["N", 0.3333, 1.0, 0.1234], ["N", 0.1667, 0.1667, 0.1234], ["N", 0.3333, 0.5, 0.1234], ["N", 0.5, 0.8333, 0.1234], ["N", 0.5, 0.3333, 0.1234], ["N", 0.6667, 0.6667, 0.1234], ["N", 0.8333, 1.0, 0.1234], ["N", 0.6667, 0.1667, 0.1234], ["N", 0.8333, 0.5, 0.1234], ["N", 0.0, 0.8333, 0.1234], ["N", 1.0, 0.3333, 0.1234], ["Ga", 0.1667, 0.6667, 0.1647], ["Ga", 0.3333, 1.0, 0.1647], ["Ga", 0.1667, 0.1667, 0.1647], ["Ga", 0.3333, 0.5, 0.1647], ["Ga", 0.5, 0.8333, 0.1647], ["Ga", 0.5, 0.3333, 0.1647], ["Ga", 0.6667, 0.6667, 0.1647], ["Ga", 0.8333, 1.0, 0.1647], ["Ga", 0.6667, 0.1667, 0.1647], ["Ga", 0.8333, 0.5, 0.1647], ["Ga", 0.0, 0.8333, 0.1647], ["Ga", 1.0, 0.3333, 0.1647], ["N", 0.0, 0.5, 0.1783], ["N", 0.1667, 0.8333, 0.1783], ["N", 0.0, 0.0, 0.1783], ["N", 0.1667, 0.3333, 0.1783], ["N", 0.3333, 0.6667, 0.1783], ["N", 0.3333, 0.1667, 0.1783], ["N", 0.5, 0.5, 0.1783], ["N", 0.6667, 0.8333, 0.1783], ["N", 0.5, 0.0, 0.1783], ["N", 0.6667, 0.3333, 0.1783], ["N", 0.8333, 0.6667, 0.1783], ["N", 0.8333, 0.1667, 0.1783], ["Ga", 0.0, 0.5, 0.2197], ["Ga", 0.1667, 0.8333, 0.2197], ["Ga", 0.0, 0.0, 0.2197], ["Ga", 0.1667, 0.3333, 0.2197], ["Ga", 0.3333, 0.6667, 0.2197], ["Ga", 0.3333, 0.1667, 0.2197], ["Ga", 0.5, 0.5, 0.2197], ["Ga", 0.6667, 0.8333, 0.2197], ["Ga", 0.5, 0.0, 0.2197], ["Ga", 0.6667, 0.3333, 0.2197], ["Ga", 0.8333, 0.6667, 0.2197], ["Ga", 0.8333, 0.1667, 0.2197], ["N", 0.1667, 0.6667, 0.2332], ["N", 0.3333, 1.0, 0.2332], ["N", 0.1667, 0.1667, 0.2332], ["N", 0.3333, 0.5, 0.2332], ["N", 0.5, 0.8333, 0.2332], ["N", 0.5, 0.3333, 0.2332], ["N", 0.6667, 0.6667, 0.2332], ["N", 0.8333, 1.0, 0.2332], ["N", 0.6667, 0.1667, 0.2332], ["N", 0.8333, 0.5, 0.2332], ["N", 0.0, 0.8333, 0.2332], ["N", 1.0, 0.3333, 0.2332], ["H", 0.3333, 1.0, 0.2548], ["H", 0.1667, 0.1667, 0.2548], ["H", 0.3333, 0.5, 0.2548], ["H", 0.5, 0.8333, 0.2548], ["H", 0.6667, 0.6667, 0.2548], ["H", 0.6667, 0.1667, 0.2548], ["H", 0.8333, 0.5, 0.2548], ["H", 0.0, 0.8333, 0.2548], ["H", 1.0, 0.3333, 0.2548], ["O", 0.6928, 0.4968, 0.6764], ["O", 0.4692, 0.0646, 0.7418], ["Hf", 0.3034, 0.787, 0.6491], ["O", 0.2603, 0.4388, 0.8846], ["Y", 0.6445, 0.4724, 0.9326], ["O", 0.3394, 0.655, 0.7358], ["N", 0.1359, 0.8149, 0.6371], ["Hf", 0.6576, 0.1866, 0.7206], ["O", 0.6763, 0.3718, 0.7324], ["O", 0.8757, 0.5816, 0.8462], ["Y", 0.0247, 0.718, 0.9377], ["O", 0.8469, 0.1694, 0.6329], ["O", 0.4668, 0.6245, 0.7957], ["O", 0.8431, 0.2596, 0.6915], ["Hf", 0.6038, 0.1333, 0.8148], ["O", 0.9908, 0.6491, 0.7067], ["O", 0.2721, 0.3161, 0.7975], ["N", 0.1884, 0.0107, 0.6939], ["O", 0.051, 0.121, 0.9018], ["Hf", 0.3449, 0.9735, 0.708], ["Hf", 0.5918, 0.5015, 0.7122], ["O", 0.072, 0.4387, 0.7384], ["N", 0.4416, 0.7364, 0.858], ["N", 0.8446, 0.5212, 0.911], ["Hf", 0.9778, 0.2301, 0.7245], ["O", 0.6312, 0.8276, 0.7476], ["Hf", 0.8455, 0.6604, 0.8807], ["O", 0.0036, 0.0279, 0.962], ["O", 0.3317, 0.6422, 0.6309], ["Hf", 0.9973, 0.3258, 0.6577], ["O", 0.2108, 0.7155, 0.9064], ["Y", 0.9636, 0.837, 0.7181], ["O", 0.9979, 0.3559, 0.8442], ["N", 0.6959, 0.5434, 0.7936], ["Hf", 0.8732, 0.4186, 0.828], ["O", 0.0171, 0.5161, 0.9581], ["Hf", 0.4596, 0.5872, 0.8783], ["O", 0.9539, 0.8429, 0.8525], ["O", 0.5209, 0.162, 0.6861], ["Hf", 0.7842, 0.999, 0.771], ["N", 0.5055, 0.4886, 0.6356], ["O", 0.7885, 0.159, 0.7459], ["N", 0.7537, 0.308, 0.7938], ["Hf", 0.4663, 0.7859, 0.8151], ["O", 0.9821, 0.8252, 0.9051], ["Hf", 0.2257, 0.2099, 0.7062], ["O", 0.4575, 0.3512, 0.8537], ["O", 0.9293, 0.0252, 0.7346], ["Y", 0.4838, 0.3686, 0.8082], ["O", 0.117, 0.9599, 0.7955], ["Y", 0.2113, 0.5317, 0.9267], ["Y", 0.6467, 0.094, 0.6568], ["Hf", 0.0128, 0.1802, 0.9402], ["O", 0.763, 0.6555, 0.7373], ["O", 0.1743, 0.2647, 0.7418], ["O", 0.6389, 0.2802, 0.6327], ["Y", 0.3348, 0.4892, 0.6625], ["O", 0.1703, 0.3458, 0.9591], ["O", 0.8082, 0.6375, 0.6286], ["Hf", 0.1033, 0.9637, 0.6555], ["O", 0.1955, 0.8834, 0.9609], ["O", 0.3824, 0.2201, 0.9615], ["Hf", 0.1549, 0.6249, 0.7156], ["O", 0.3093, 0.1587, 0.6354], ["O", 0.4485, 0.6497, 0.9162], ["O", 0.8065, 0.8373, 0.7887], ["N", 0.3337, 0.7992, 0.6915], ["N", 0.9122, 0.8258, 0.6715], ["Hf", 0.5032, 0.8273, 0.9422], ["Hf", 0.4877, 0.2029, 0.8703], ["O", 0.9642, 0.5804, 0.7934], ["Y", 0.9236, 0.7472, 0.8104], ["O", 0.6788, 0.8308, 0.6316], ["O", 0.1045, 0.1432, 0.8487], ["O", 0.6482, 0.6024, 0.8896], ["O", 0.3039, 0.7923, 0.8033], ["O", 0.4801, 0.0227, 0.8505], ["Hf", 0.0734, 0.289, 0.8741], ["O", 0.661, 0.8388, 0.9615], ["Hf", 0.0936, 0.9915, 0.8788], ["O", 0.9708, 0.4701, 0.633], ["Hf", 0.695, 0.6935, 0.6547], ["N", 0.0898, 0.2439, 0.6862], ["O", 0.4957, 0.9863, 0.963], ["Hf", 0.5143, 0.7888, 0.7127], ["N", 0.6248, 0.9717, 0.8001], ["Y", 0.3835, 0.0648, 0.9356], ["O", 0.5432, 0.2619, 0.9092], ["O", 0.1564, 0.3462, 0.6324], ["Hf", 0.7935, 0.4693, 0.7691], ["Hf", 0.8625, 0.3688, 0.934], ["O", 0.8161, 0.6459, 0.9606], ["O", 0.6855, 0.2789, 0.8485], ["Hf", 0.1114, 0.1333, 0.8065], ["Y", 0.2982, 0.9471, 0.778], ["O", 0.3362, 0.6778, 0.9626], ["O", 0.1346, 0.5247, 0.6786], ["N", 0.2905, 0.022, 0.8859], ["N", 0.4081, 0.3548, 0.6906], ["Y", 0.2788, 0.4697, 0.7629], ["O", 0.4416, 0.1517, 0.8015], ["N", 0.9976, 0.3311, 0.9106], ["O", 0.4972, 0.9437, 0.9091], ["N", 0.5595, 0.6592, 0.6902], ["Hf", 0.6416, 0.6661, 0.77], ["Hf", 0.363, 0.86, 0.8791], ["O", 0.955, 0.1403, 0.7921], ["O", 0.6123, 0.9916, 0.7001], ["O", 0.8542, 0.1946, 0.9595], ["O", 0.1998, 0.8447, 0.7376], ["Y", 0.9252, 0.603, 0.6618], ["Hf", 0.5033, 0.3169, 0.655], ["O", 0.6996, 0.3437, 0.9602], ["O", 0.4812, 0.491, 0.7488], ["N", 0.4623, 0.9527, 0.6329]]}, "definitions": "The barrier for holes is the channel's valence edge less the insulator's, and that for electrons is the insulator's conduction edge less the channel's. By our own rule, the glass's valence edge passes over one filled level for every 20 anions, which in oxides usually puts it 0.2 to 0.7 eV under the highest, and with nitrogen can put it further. Its conduction edge passes over up to as many empty levels that are spread over fewer than ten atoms.", "run_times": ["r²SCAN and HSE06 on the channel's crystal (4 atoms): 11 s on 16 vCPUs (Intel Xeon).", "melt, quench and vibrations of the glass with PET-MAD, 6 runs (99 atoms): 637 to 1,018 s each on 4 vCPUs (Intel Xeon).", "r²SCAN relaxation of the glass in the DFT code, 6 runs (99 atoms): 242 to 584 s each on 16 vCPUs (Intel Xeon).", "levels of the glass in the DFT code, once with HSE06 and twice with dielectric-dependent PBE0, 6 runs (99 atoms): 622 to 1,097 s each on 16 vCPUs (Intel Xeon).", "melt and quench of the insulator on the channel with PET-MAD, 10 runs (283 atoms): 491 to 1,580 s each on 16 vCPUs (AMD EPYC, Intel Xeon).", "r²SCAN relaxation of the stack in the DFT code, 10 runs (373 atoms): 401 to 989 s each on 16 vCPUs (Intel Xeon)."]}